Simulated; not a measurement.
{"formula": "YTi2Co9", "space_group": "R-3m", "property": "Bader charges", "method": {"name": "r²SCAN, with Bader's analysis of the density", "program": "our DFT code", "known_error": "In our tests on over 100 crystals, our DFT code's and VASP's mean charges of an element differed by 0.01 e in the median, and by about 0.3 e at most, in perchlorates, where our DFT code's match a calculation with all the electrons."}, "notes": ["Sites are numbered by element in the order of the structure's list, and are given only where an element's atoms differ by 0.05 e or more.", "A Bader charge is not an oxidation state: in a salt it's usually smaller, and in an alloy it also counts how the atoms share the space.", "Our own script averages the atoms' charges, and gives any maximum of the density on a bond between two like atoms of a non-metal or metalloid to those atoms.", "Electrons between the atoms, as in an electride, count as an atom's unless the density has a maximum there.", "The remaining notes are on the crystal's structure and ground state.", "r²SCAN puts the magnetic metals Cr, Fe and Co too low in energy beside many of their compounds, so one that has been made can seem unstable, most of all where that element is among its competing phases.", "r²SCAN can give a metal moments that are too large, or that the real one lacks, and can choose the wrong order."], "structure": {"cell": {"a": 4.821, "c": 23.21}, "sites": [["Y", "3a", 0, 0, 0], ["Ti", "6c", 0, 0, 0.1433], ["Co", "3b", 0, 0, 0.5], ["Co", "6c", 0, 0, 0.3356], ["Co", "18h", 0.163, 0.837, 0.247]], "relaxed_in": "r²SCAN", "starting_structure": "a calculated one from the Alexandria database"}, "values": {"mean_charges_e": {"Y": 1.62, "Ti": 1.35, "Co": -0.48}, "charges_of_unlike_sites_e": {"Co1": -0.54, "Co2": -0.34, "Co3": -0.52}, "mean_basin_volumes_Å3": {"Y": 13.7, "Ti": 10.7, "Co": 13.4}}, "ground_state": {"method": "r²SCAN", "program": "our DFT code", "energy_above_hull_meV_per_atom": 49, "magnetic_order": "ferrimagnetic"}, "run_times": {"this_property": ["Our DFT code, r²SCAN single point with Bader charges (12 atoms, 700 k-points, spin-polarised): 52 s on 16 vCPUs (AMD EPYC)."]}}